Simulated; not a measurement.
{"formula": "La4GeBiTe2", "space_group": "P2/m", "property": "surface energy and work function", "of": {"face": "(1 1 1)", "termination": "La, with La2GeBiTe2 at 0.12 Å beneath it as cut"}, "method": {"name": "r²SCAN+rVV10 on a slab", "program": "dft", "known_error": "In our r²SCAN tests, work functions were 0.2 eV too low on average and up to 0.7 (37 faces of 16 crystals), and five elements' mean surface energies within 21% of measurement; compounds' are untested."}, "notes": ["The surface stress is rough: in our test on one face of a metal, it went from 0.8 to 1.9 N/m with the mesh and the thickness.", "The cut breaks 4.8 La–Te (3.25 to 3.36 Å), 2.4 La–Bi (3.22 Å) and 2.4 La–Ge (3.11 Å) bonds per nm², for the two new faces together.", "The slab is bare and stoichiometric. A learned potential (PET-OMat) chose its cut and starting positions, from which r²SCAN+rVV10 relaxed it. A reconstruction may have been missed, and no other thickness was tried.", "The values leave out spin–orbit coupling."], "structure": {"cell": {"a": 7.924, "b": 4.557, "c": 7.939, "beta": 109.3}, "sites": [["La", "2m", 0.2374, 0, 0.7589], ["La", "2n", 0.2306, 0.5, 0.2322], ["Ge", "1a", 0, 0, 0], ["Bi", "1f", 0, 0.5, 0.5], ["Te", "1e", 0.5, 0.5, 0], ["Te", "1g", 0.5, 0, 0.5]], "relaxed_in": "r²SCAN+rVV10", "starting_structure": "a calculated one from the Alexandria database", "slab": {"atoms": 32, "thickness_A": 12.9, "surface_cell": {"a": 9.14, "b": 9.15, "gamma": 90.0}}}, "values": {"surface_energy_J_per_m2": 0.66, "work_function_eV": 3.23, "tensile_surface_stress_averaged_over_directions_N_per_m": 0.8, "outer_atoms_move_out_from_slab_middle_A": {"La": -0.24}}, "ground_state": {"method": "r²SCAN+rVV10", "program": "dft", "energy_above_hull_meV_per_atom": 15, "magnetic_order": "none"}, "run_times": {"this_property": ["The learned potential PET-OMat, first guess at the structure, which DFT may not use (8 atoms): 11 s on 4 vCPUs (AMD EPYC).", "The learned potential PET-OMat, screening and relaxations of candidate slabs, 3 runs (at most 112 atoms): from 33 s (1 face) to 2.5 min (14 faces) on 16 vCPUs, summing to 3.6 min.", "r²SCAN+rVV10 relaxation in a fixed cell, 3 runs (cell with vacuum): from 36 s (16 atoms, 32 k-points, 4 steps) to 2.9 min (32 atoms, 20 k-points, 5 steps) on 16 vCPUs, summing to 4.4 min.", "r²SCAN+rVV10 single point, 6 runs: from 24 s (8 atoms, 792 k-points) to 2.0 min (32 atoms, 42 k-points, cell with vacuum) on 16 vCPUs, summing to 4.8 min.", "Together these used 3.4 vCPU-hours.", "These runs were for 3 cuts of its faces together."]}}